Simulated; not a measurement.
{"formula": "C8H6Cl4CuN4", "space_group": "P2_1/c", "property": "electric field gradients and quadrupole couplings", "method": {"name": "r²SCAN+rVV10", "program": "dft", "known_error": "In our tests on 74 crystals, none a known magnet or with a U, 83 quadrupole couplings lay typically 10% from the measured ones, but small ones can be far off, and in four salts with nearly degenerate d orbitals Fe's Mössbauer splittings were mostly 1.6 to 3 times too large."}, "notes": ["The gradients are for atoms at rest. Vzz is the tensor's principal value of largest size. A coupling is the size of eQVzz/h, for the isotope's tabulated quadrupole moment Q (Stone, IAEA, INDC(NDS)-0833, 2021). A site's number counts its element's sites in the structure's order.", "The gradients are those of the magnetic state, whose order, uneven filling of the orbitals or slight distortion can give a site a gradient or an asymmetry that the structure's symmetry forbids. Where it makes a site's atoms differ, the largest is given. An NQR line leaves out the hyperfine field of that order, which would split it.", "Our tests had no ²H, and no ¹⁴N in a molecule. Where water or a CH₃, NH₃ or NH₄ group turns, a measured coupling is an average, and can be far smaller.", "The remaining notes are on the crystal's structure and ground state.", "r²SCAN binds monovalent Cu in halides too weakly against divalent Cu and the metal, by 0.3 to 0.5 eV for each Cu atom in our tests against measurement. So it makes the real CuCl, CuBr and CuI unstable, and halides with less Cu too stable.", "Without a U, the gap in r²SCAN+rVV10 of a compound with moments on an open d shell can be several times too narrow.", "r²SCAN+rVV10 can choose the wrong magnetic order, or give one to a crystal that really has none."], "caution": "Some of these results are doubtful; see the notes after them.", "values": {"sites": {"Cu": {"Vzz_1e21_V_per_m2": -10.7, "asymmetry": 0.16, "Vzz_axis": "at 90° to its shortest bond (to N)", "isotope": "63Cu", "quadrupole_coupling_size_MHz": 57.0, "highest_NQR_line_MHz": 28.6}, "C1": {"Vzz_1e21_V_per_m2": -3.32, "asymmetry": 0.94}, "C2": {"Vzz_1e21_V_per_m2": 3.19, "asymmetry": 0.8}, "C3": {"Vzz_1e21_V_per_m2": 2.73, "asymmetry": 0.99}, "C4": {"Vzz_1e21_V_per_m2": -2.58, "asymmetry": 0.29}, "N1": {"Vzz_1e21_V_per_m2": -6.54, "asymmetry": 0.44, "isotope": "14N", "quadrupole_coupling_size_MHz": 3.23, "highest_NQR_line_MHz": 2.78}, "N2": {"Vzz_1e21_V_per_m2": -10.4, "asymmetry": 0.39, "isotope": "14N", "quadrupole_coupling_size_MHz": 5.14, "highest_NQR_line_MHz": 4.35}, "H1": {"Vzz_1e21_V_per_m2": 2.75, "asymmetry": 0.06, "isotope": "2H", "quadrupole_coupling_size_MHz": 0.19, "highest_NQR_line_MHz": 0.146}, "H2": {"Vzz_1e21_V_per_m2": 2.66, "asymmetry": 0.07, "isotope": "2H", "quadrupole_coupling_size_MHz": 0.184, "highest_NQR_line_MHz": 0.141}, "H3": {"Vzz_1e21_V_per_m2": 2.76, "asymmetry": 0.08, "isotope": "2H", "quadrupole_coupling_size_MHz": 0.191, "highest_NQR_line_MHz": 0.147}, "Cl1": {"Vzz_1e21_V_per_m2": 35.1, "asymmetry": 0.16, "isotope": "35Cl", "quadrupole_coupling_size_MHz": 69.4, "highest_NQR_line_MHz": 34.8}, "Cl2": {"Vzz_1e21_V_per_m2": 12.0, "asymmetry": 0.41, "isotope": "35Cl", "quadrupole_coupling_size_MHz": 23.8, "highest_NQR_line_MHz": 12.2}}}, "structure": {"cell": {"a": 3.661, "b": 9.796, "c": 15.956, "beta": 99.34}, "sites": [["Cu", "2a", 0, 0, 0], ["C", "4e", 0.0115, 0.1248, 0.1688], ["C", "4e", 0.04, 0.231, 0.2272], ["C", "4e", 0.1586, 0.2258, 0.568], ["C", "4e", 0.1947, 0.1235, 0.6294], ["N", "4e", 0.0665, 0.1485, 0.0891], ["N", "4e", 0.1313, 0.1426, 0.7073], ["H", "4e", 0.0127, 0.7147, 0.2086], ["H", "4e", 0.0591, 0.522, 0.3148], ["H", "4e", 0.2034, 0.2085, 0.5036], ["Cl", "4e", 0.3259, 0.5386, 0.103], ["Cl", "4e", 0.4384, 0.6274, 0.5823]], "relaxed_in": "r²SCAN+rVV10", "starting_structure": "a measured one from the Crystallography Open Database"}, "ground_state": {"method": "r²SCAN+rVV10", "program": "dft", "energy_above_hull_meV_per_atom": 276, "magnetic_order": "antiferromagnetic"}, "notes_on_the_results": {"notes": ["By Löwdin's projections, Cu's d orbitals hold 9.38 electrons, and dxy + dx²−y² − (dxz + dyz)/2 − dz² is −0.54, with z along the axis of Vzz. These counts move charge from anions to cations, so they compare only between sites with like neighbours, and to about 0.03 electron. A positive imbalance makes Vzz more positive, but uneven p orbitals, which aren't counted, often outweigh it.", "Where the asymmetry is near 1, Vzz's sign and axis say little."]}, "run_times": {"this_property": ["r²SCAN+rVV10 single point with electric field gradients (92 atoms, 36 k-points, spin-polarised): 2.6 min on 16 vCPUs (Intel Xeon).", "r²SCAN+rVV10 single point (92 atoms, 36 k-points, spin-polarised): 4.8 min on 16 vCPUs (Intel Xeon).", "Together these used 2.0 vCPU-hours."]}}